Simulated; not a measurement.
{"formula": "NbRhIn", "space_group": "P6_3/mmc", "property": "relaxed structure and formation energy", "method": {"name": "r²SCAN", "program": "our DFT code", "known_error": "On alloys and other crystals with few anions or none in our tests, it missed measured formation enthalpies by 0.05 eV per atom and volumes by 1.5% on average. Its competing phases and elements may have used any of our builds. Put on one zero, their energies agreed within 0.13 meV per atom in nine of ten, but about one magnetic run in fifty ended in another state."}, "notes": ["A learned potential took the relaxation's first steps, and DFT finished it. No distortion of lower symmetry was looked for, except any that an order of spins or orbitals brings, so the crystal may be unstable against one.", "The hull is built from a list of measured and predicted phases of these elements, in the same method. Most of those were relaxed by a learned potential and then loosely by DFT, which in a few left the potential's cell as it was.", "In our tests the cohesive energies of 22 transition metals missed by 0.4 eV per atom on average, and a compound carries its elements' errors in proportion.", "The states at the Fermi level are averaged over about 0.1 eV.", "The formation energy is relative to bcc Nb, fcc Rh and tetragonal In.", "Our list of phases has no other structure of this formula, so none was compared."], "values": {"formation_energy_eV_per_atom": -0.387, "energy_above_hull_meV_per_atom": 24, "cohesive_energy_eV_per_atom": 5.14, "band_gap_eV": 0.0, "states_at_fermi_level_per_eV_per_atom": 0.41, "unenhanced_sommerfeld_coefficient_mJ_per_K2_per_mol_of_atoms": 0.96, "density_g_per_cm3": 10.11, "volume_Å3_per_atom": 17.01, "magnetic_order": "none", "dimensions_of_bonding": 3, "is_polar": false, "nearest_neighbours_Å": {"Rh–In": 2.69, "Nb–Nb": 2.71}, "neighbours": {"Nb": "2 Nb at 2.71 Å (180° apart), 6 Rh at 3.01 Å and 6 In at 3.01 Å", "Rh": "5 In (3 at 2.69 and 2 at 2.71 Å) and 6 Nb at 3.01 Å", "In": "5 Rh (3 at 2.69 and 2 at 2.71 Å) and 6 Nb at 3.01 Å"}, "shortest_distances_of_other_pairs_Å": {"Rh–Rh": 3.82, "In–In": 3.82}, "lowest_mixture_of_other_formulas": [{"formula": "RhIn3", "space_group": "P4_2/mnm", "share_of_atoms": 0.333, "formation_energy_eV_per_atom": -0.392, "structure_is_from": "the Materials Project"}, {"formula": "Nb3Rh", "space_group": "Pm-3n", "share_of_atoms": 0.333, "formation_energy_eV_per_atom": -0.315, "structure_is_from": "the Materials Project"}, {"formula": "Rh2NbIn", "space_group": "I4/mmm", "share_of_atoms": 0.333, "formation_energy_eV_per_atom": -0.525, "structure_is_from": "OQMD"}], "energy_above_that_mixture_meV_per_atom": 24}, "structure": {"cell": {"a": 4.661, "c": 5.423}, "sites": [["Nb", "2a", 0, 0, 0], ["Rh", "2c", "1/3", "2/3", 0.25], ["In", "2d", "1/3", "2/3", 0.75]], "relaxed_in": "r²SCAN", "before_relaxation": {"source": "a calculated one from the Alexandria database", "space_group": "P6_3/mmc", "cell": {"a": 4.695, "c": 5.472}, "sites": [["Nb", "2a", 0, 0, 0], ["Rh", "2c", "1/3", "2/3", 0.25], ["In", "2d", "1/3", "2/3", 0.75]]}}, "repeats": [{"of": "relaxation and ground state", "report": ["VASP relaxed NbRhIn again in r²SCAN, from our DFT code's structure but with its own starting spins, with VASP's own PAW files and energies of the elements. Our DFT code's values are in brackets.", "It has space group P6_3/mmc, with a = 4.666 Å (4.661 Å), c = 5.410 Å (5.423 Å).", "Formation energy: −0.386 eV per atom (−0.387).", "Volume: 17.00 Å³ per atom (17.01).", "Gap: 0.00 eV (0.00)."], "run_times": {"this_calculation": ["The learned potential PET-OMat, finite-difference Hessian to precondition DFT's relaxation, 3 runs (6 atoms): 7 to 8 s each on 4 vCPUs (Intel Xeon), summing to 23 s."]}}], "notes_on_the_results": {"notes": ["No lower state came from starting with parallel or opposed spins."]}, "run_times": {"relaxation_and_ground_state": ["The learned potential PET-MAD, first guess at the structure, which DFT may not use (6 atoms): 10 s on 4 vCPUs (Intel Xeon).", "Our DFT code, r²SCAN single point, 9 runs: from 6 s (6 atoms, 448 k-points, light settings) to 21 s (12 atoms, 256 k-points, spin-polarised, light settings) on 4 vCPUs (AMD EPYC), summing to 81 s.", "Our DFT code, r²SCAN single point, 3 runs (12 atoms, spin-polarised, light settings): from 10 s (224 k-points) to 23 s (256 k-points) on 16 vCPUs (AMD EPYC), summing to 44 s.", "Our DFT code, r²SCAN relaxation (6 atoms, 448 k-points, 5 steps): 10 s on 4 vCPUs (AMD EPYC).", "Our DFT code, r²SCAN single point with band energies (6 atoms, 648 k-points, bands at 176 k-points): 11 s on 4 vCPUs (AMD EPYC).", "Together these used 19 vCPU-minutes."]}}